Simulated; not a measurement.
{"formula": "PdSO3", "space_group": "P2_1/m", "property": "Seebeck coefficient against doping and temperature", "of": {"carriers": "holes"}, "method": {"name": "Boltzmann equation at a constant relaxation time, on r²SCAN's bands with spin–orbit coupling and without rVV10", "program": "The DFT code and BoltzTraP2 26.3.1", "known_error": "In our only tests with gaps over 1 eV in r²SCAN, on three oxides and TiCoSb, whose gaps reach 2.2 eV, it fell short of all 14 measured coefficients, typically by a third."}, "notes": ["BoltzTraP2 interpolated the bands from 490 k-points that symmetry leaves distinct, and misses further points near the edges by about 1 meV.", "Each mass is that of one parabolic band with as many holes and the same conductivity or Seebeck coefficient. Those are of the holes alone, and count the undoped crystal's own among them.", "While one sign of carrier conducts, the coefficient depends on how the relaxation time changes with energy, and not on its length. The second set of values has scattering in proportion to the density of states, which in doped crystals missed measurements by more, nearly always falling short, and sometimes had the wrong sign.", "Doping only moves the Fermi level in the static crystal's bands, which is crude at 10²¹ per cm³. Phonon drag and polarons are left out, and whether the crystal can be so doped or so heated isn't calculated."], "caution": "Some of these results are doubtful; see the notes after them.", "values": {"net_doping_per_cm3": [1e+18, 1e+19, 1e+20, 1e+21], "seebeck_coefficient_microvolt_per_K": {"300 K": [630, 432, 240, 87], "600 K": [728, 530, 334, 155], "900 K": [44, 568, 389, 200]}, "seebeck_coefficient_with_scattering_by_density_of_states_microvolt_per_K": {"300 K": [575, 377, 185, 33], "600 K": [658, 461, 265, 83], "900 K": [-473, 436, 319, 129]}, "seebeck_coefficient_by_axis_microvolt_per_K": {"best conducting": {"300 K": [623, 426, 232, 78], "600 K": [713, 515, 318, 136], "900 K": [17, 548, 368, 176]}, "second": {"300 K": [648, 450, 257, 104], "600 K": [756, 558, 362, 183], "900 K": [-11, 593, 418, 228]}, "third": {"300 K": [622, 424, 231, 78], "600 K": [717, 519, 323, 146], "900 K": [593, 566, 381, 192]}}, "conductivity_over_relaxation_time_1e18_per_ohm_m_s": {"300 K": [0.017, 0.17, 1.7, 14], "600 K": [0.013, 0.13, 1.3, 11], "900 K": [0.021, 0.096, 0.94, 8.3]}, "conductivity_over_relaxation_time_by_axis_1e18_per_ohm_m_s": {"best conducting": {"300 K": [0.03, 0.3, 2.9, 23], "600 K": [0.022, 0.21, 2.1, 17], "900 K": [0.032, 0.15, 1.4, 12]}, "second": {"300 K": [0.015, 0.15, 1.5, 14], "600 K": [0.014, 0.14, 1.4, 13], "900 K": [0.027, 0.12, 1.1, 11]}, "third": {"300 K": [0.0057, 0.057, 0.55, 4.2], "600 K": [0.0041, 0.041, 0.4, 3.2], "900 K": [0.0043, 0.028, 0.28, 2.4]}}, "undoped_seebeck_coefficient_microvolt_per_K": {"600 K": -614, "900 K": -474}, "undoped_seebeck_coefficient_with_scattering_by_density_of_states_microvolt_per_K": {"600 K": -884, "900 K": -622}, "undoped_seebeck_coefficient_by_axis_microvolt_per_K": {"best conducting": {"600 K": -630, "900 K": -494}, "second": {"600 K": -698, "900 K": -510}, "third": {"600 K": 948, "900 K": 683}}, "undoped_conductivity_over_relaxation_time_1e18_per_ohm_m_s": {"600 K": 0.00051, "900 K": 0.029}, "undoped_conductivity_over_relaxation_time_by_axis_1e18_per_ohm_m_s": {"best conducting": {"600 K": 0.00082, "900 K": 0.045}, "second": {"600 K": 0.00067, "900 K": 0.04}, "third": {"600 K": 4.5e-05, "900 K": 0.002}}, "undoped_carriers_of_each_sign_per_cm3": {"600 K": 7400000000000000.0, "900 K": 4.7e+17}, "fermi_level_below_the_valence_band_top_eV": {"300 K": [-0.13, -0.07, 0.0, 0.1], "600 K": [-0.32, -0.2, -0.08, 0.07], "900 K": [-0.53, -0.36, -0.18, 0.01]}, "conductivity_mass_in_electron_masses": {"300 K": [1.7, 1.7, 1.7, 2.1], "600 K": [2.2, 2.2, 2.2, 2.6], "900 K": [3.0, 3.0, 3.0, 3.4]}, "seebeck_mass_in_electron_masses": {"300 K": [2.9, 2.9, 2.9, 3.1], "600 K": [3.1, 3.1, 3.1, 3.2], "900 K": [3.2, 3.2, 3.2, 3.2]}, "highest_power_factor_over_relaxation_time_1e10_W_per_m_K2_s": {"300 K": 12, "600 K": 26, "900 K": 33}, "doping_at_that_power_factor_per_cm3": {"300 K": 4e+20, "600 K": 9e+20, "900 K": 1e+21}, "seebeck_coefficient_at_that_power_factor_microvolt_per_K": {"300 K": 143, "600 K": 161, "900 K": 200}, "gap_of_these_bands_eV": 1.07}, "structure": {"cell": {"a": 5, "b": 6.343, "c": 5.042, "beta": 119.34}, "sites": [["Pd", "2e", 0.157, 0.25, 0.3517], ["S", "2e", 1.0114, 0.25, 0.6906], ["O", "2e", 0.2816, 0.25, 1.001], ["O", "4f", 0.1983, 0.5679, 0.3555]], "relaxed_in": "r²SCAN+rVV10", "starting_structure": "a calculated one from the Alexandria database"}, "ground_state": {"method": "r²SCAN+rVV10", "program": "dft", "energy_above_hull_meV_per_atom": 53, "magnetic_order": "none"}, "notes_on_the_results": {"notes": ["The undoped crystal's own electrons and holes change the coefficient by 10 μV/K or more up to 10¹⁹ per cm³ at 900 K, and the second set's often at heavier doping and lower temperature too. Those values hang on the gap, and on giving electrons and holes the same relaxation time. r²SCAN usually makes a gap too narrow. HSE06 gives these bands a gap of 2.38 eV.", "The bands have a gap of 1.07 eV, against a gap of 1.07 eV without spin–orbit coupling.", "Within 0.3 eV of their top, the valence bands have maxima at the zone-boundary point k = (0.5, 0.5, −0.5) (one valley, shared by 2 bands). Here k is in the reciprocal axes of the conventional cell. Valleys with a barrier of under 15 meV between them count as one.", "The undoped values hang on the gap, and the coefficient above all on the assumption that electrons and holes have the same relaxation time. At 600 K they hold only for a perfect crystal, since a real one's defects can outnumber so few carriers. At 600 K the coefficient can be tens of μV/K off, since the sums count no state over 18 kT from the Fermi level. At 300 K the gap is too wide for the sums to give them.", "The values without an axis are for grains of all orientations side by side. In so low a symmetry the axes are the conductivity's principal ones, which are found anew at each doping and temperature. It can conduct under 5% as well along the third as it does at best, so the coefficient there is of little use, and a few carriers of the other sign can set it.", "The highest power factor is sought among the dopings of 10¹⁷ to 10²¹ per cm³ that give the coefficient the carriers' own sign, and leave the Fermi level within 0.5 eV of the gap. At 900 K it is still rising at one of those limits.", "The remaining notes are on the crystal's structure and ground state.", "Learned potentials relaxed some other structures of this formula and put them higher, and DFT didn't calculate them, so one may still be lower.", "In our tests on compounds of Rh, Ir, Pd, Pt or Au with oxygen or a halogen, so narrow a gap in r²SCAN+rVV10 was typically 45 to 65% narrower than HSE06's, which may itself be too wide."]}, "run_times": {"this_property": ["r²SCAN single point, 2 runs (10 atoms): 9 s (60 k-points) and 13 s (288 k-points) on 4 vCPUs (AMD EPYC).", "r²SCAN single point with band energies, 3 runs (10 atoms, 60 k-points): from 7 s (bands at 10 k-points) to 13 s (bands at 121 k-points) on 4 vCPUs (AMD EPYC), summing to 30 s.", "r²SCAN+SOC single point with band energies, 3 runs (10 atoms, 60 k-points): from 12 s (bands at 93 k-points) to 45 s (bands at 206 k-points) on 16 vCPUs, summing to 93 s.", "BoltzTraP2, band interpolation and Boltzmann transport (10 atoms, 8 bands, 490 irreducible k-points): 8 s on 4 vCPUs (Intel Xeon).", "BoltzTraP2, band interpolation and search for valleys (10 atoms, 8 bands, 490 irreducible k-points): 5 s on 4 vCPUs (Intel Xeon).", "Together these used 29 vCPU-minutes."]}}